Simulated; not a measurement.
{"formula": "Nb3Ni20B6", "space_group": "Fm-3m", "property": "electric field gradients and quadrupole couplings", "method": {"name": "r²SCAN", "program": "our DFT code", "known_error": "In our tests on 74 crystals, 83 quadrupole couplings of various elements lay typically 10% from the measured ones, and within 25% four times in five, though small ones can be far off."}, "notes": ["The gradients are for atoms at rest. Vzz is the tensor's principal value of largest size. A coupling is the size of eQVzz/h, for the isotope's tabulated quadrupole moment Q (Stone, IAEA, INDC(NDS)-0833, 2021). A site's number counts its element's sites in the structure's order."], "caution": "Some of these results are doubtful; see the notes after them.", "values": {"sites": {"Nb1": {"Vzz_1e21_V_per_m2": 0.0}, "Nb2": {"Vzz_1e21_V_per_m2": 0.0}, "Ni1": {"Vzz_1e21_V_per_m2": 6.27, "asymmetry": 0.0, "isotope": "61Ni", "quadrupole_coupling_size_MHz": 24.5, "highest_NQR_line_MHz": 12.3}, "Ni2": {"Vzz_1e21_V_per_m2": 1.11, "asymmetry": 0.87, "isotope": "61Ni", "quadrupole_coupling_size_MHz": 4.34, "highest_NQR_line_MHz": 2.43}, "B": {"Vzz_1e21_V_per_m2": 0.25, "asymmetry": 0.0, "Vzz_axis": "along ⟨100⟩", "isotope": "11B", "quadrupole_coupling_size_MHz": 0.242, "highest_NQR_line_MHz": 0.121}}}, "structure": {"cell": {"a": 10.501}, "sites": [["Nb", "4a", 0, 0, 0], ["Nb", "8c", 0.25, 0.25, 0.25], ["Ni", "32f", 0.3843, 0.3843, 0.3843], ["Ni", "48h", 0, 0.1718, 0.1718], ["B", "24e", 0.2669, 0, 0]], "relaxed_in": "r²SCAN", "starting_structure": "a calculated one from the Materials Project"}, "ground_state": {"method": "r²SCAN", "program": "our DFT code", "energy_above_hull_meV_per_atom": 0, "magnetic_order": "none"}, "notes_on_the_results": {"notes": ["Among the atoms of B, Vzz lies along 3 different directions.", "By Löwdin's projections, B's p orbital along the axis of Vzz holds 0.97 electrons, and the two across it 0.99 each on average. These counts move charge from anions to cations, so they compare only between sites with like neighbours, and to about 0.03 electron. In our tests an imbalance of under 0.2 electron followed the gradient poorly.", "The gradient at Ni1 and Ni2 is less sure than the known error says. In our repeats of gradients over 0.3 × 10²¹ V/m² that passed our other checks, our DFT code's and VASP's sizes differed by over a quarter at 17 of 48 sites of Ni and 12 of 44 of Ir, against 4% of all others.", "At Ni1 and Ni2, a coarser mesh of k-points may change the gradient by up to a quarter, or by 0.04 × 10²¹ V/m² where it is small.", "Where the asymmetry is near 1, Vzz's sign and axis say little."]}, "run_times": {"this_property": ["Our DFT code, r²SCAN single point with electric field gradients (29 atoms, 7×7×7 k-mesh): 20 s on 16 vCPUs (Intel Xeon).", "Our DFT code, r²SCAN single point with electric field gradients (29 atoms, 6×6×6 k-mesh): 63 s on 4 vCPUs (Intel Xeon).", "Our DFT code, r²SCAN single point (29 atoms, 7×7×7 k-mesh): 23 s on 16 vCPUs (Intel Xeon).", "Together these used 16 vCPU-minutes."]}}